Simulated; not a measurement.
{"formula": "LaIn2AlSe6", "space_group": "C2/c", "property": "band gap", "method": {"name": "HSE06, without phonons or spin–orbit coupling, but for the values that name the coupling", "program": "dft", "known_error": "In our tests on 150 semiconductors to which it gave 1 to 4 eV, HSE06 missed the measured gap by 0.3 eV on average, and was up to about 1 eV too narrow in ionic ones."}, "notes": ["HSE06's band edges were sought on its k-mesh, at points where the ground state's bands lie at or near their edges, and where its own levels pointed to a narrower gap. So a place that symmetry doesn't fix is usually taken from those bands, and is only rough.", "In our tests on 16 gaps under 4 eV, HSE06 with the coupling was 0.2 eV narrower than measured on average, and it can be 1 eV narrower in an ionic crystal.", "Coordinates of k are in the reciprocal axes of the conventional cell."], "values": {"band_gap_eV": 2.16, "gap_type": "indirect", "valence_top_at": "Γ", "conduction_bottom_at": "near k = (0.51, 0, −0.26)", "least_direct_gap_eV": 2.2, "least_direct_gap_at": "Γ", "band_gap_with_spin_orbit_eV": 2.1}, "structure": {"cell": {"a": 13.681, "b": 11.774, "c": 7.642, "beta": 113.08}, "sites": [["La", "4e", 0, 0.1601, 0.25], ["In", "8f", 0.1767, 0.4403, 0.1927], ["Al", "4e", 0, 0.8214, 0.25], ["Se", "8f", 0.1117, 0.0554, 0.6519], ["Se", "8f", 0.132, 0.2425, 0.0378], ["Se", "8f", 0.1358, 0.3825, 0.4835]], "relaxed_in": "r²SCAN+rVV10", "starting_structure": "a calculated one from the Alexandria database"}, "ground_state": {"method": "r²SCAN+rVV10", "program": "dft", "energy_above_hull_meV_per_atom": 103, "band_gap_eV": 1.7, "magnetic_order": "none"}, "notes_on_the_results": {"notes": ["At their nearest, the two edges' k-points lie 0.27 Å⁻¹ apart.", "The gap with spin–orbit coupling is HSE06's, less the 0.06 eV that the coupling takes from the gap in r²SCAN on this structure."]}, "run_times": {"this_property": ["HSE06 single point with band energies (20 atoms, 18 k-points, bands at 5 k-points): 51 s on 32 vCPUs (Intel Xeon).", "r²SCAN single point (20 atoms, 18 k-points): 22 s on 4 vCPUs (Intel Xeon).", "r²SCAN single point (20 atoms, 75 k-points): 21 s on 16 vCPUs (Intel Xeon).", "r²SCAN single point with band energies, 2 runs (20 atoms, 18 k-points): 8 s (bands at 21 k-points) and 27 s (bands at 65 k-points) on 16 vCPUs.", "r²SCAN single point with band energies (20 atoms, 18 k-points, bands at 10 k-points): 37 s on 4 vCPUs (Intel Xeon).", "r²SCAN+SOC single point with band energies (20 atoms, 18 k-points, with a search for the band edges over many further k-points): 27 s on 16 vCPUs (AMD EPYC).", "Together these used 53 vCPU-minutes.", "Of these, the runs added for a study of the band edges with spin–orbit coupling (methods run: r²SCAN, r²SCAN+SOC) used 26 vCPU-minutes.", "A calculation may also rest on runs that weren't added for it."]}}